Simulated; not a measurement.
{"formula": "Tl2MnGaO6", "space_group": "P1", "property": "magnetic ordering temperature, exchange couplings and magnons", "method": {"name": "r²SCAN fit to collinear orders' energies, with a classical Monte Carlo", "program": "The DFT code and UppASD 6.0.2", "known_error": "On insulators in our tests, it came within a quarter of the measured ordering temperature for 8 of 17, and was mostly too high."}, "notes": ["These values belong to the calculated collinear order, which may well not be the real one, and another order would have others.", "The couplings are from the energies of collinear orders, with the relaxed crystal held. 38 runs were made, in cells of up to 40 atoms. The k-meshes have 84 to 180 points.", "The Curie–Weiss temperature is much rougher than an ordering temperature, and can have the wrong sign where couplings compete.", "A coupling's neighbours are the number of such pairs that an atom of its first site has, on average.", "With the same couplings, quantum spins S would have mean-field and Curie–Weiss temperatures (S + 1)/S times as large as these classical ones.", "For Cr, Mn, Fe and Ni, r²SCAN's couplings are about 1.2 to 2.2 times too strong (judging by Alaei et al., arXiv:2504.15764). Classical spins order too low, which partly hides that in the temperature.", "The values leave out spin–orbit coupling.", "The remaining notes are on the crystal's structure and ground state.", "r²SCAN can choose the wrong magnetic order, or give one to a crystal that really has none."], "caution": "Some of these results are doubtful; see the notes after them.", "values": {"neel_temperature_K": 26, "mean_field_temperature_K": 36, "curie_weiss_temperature_K": 10, "model_keeps_the_order": true, "magnon_bandwidth_meV": 7.6, "fastest_magnon_speed_km_per_s": 1.8, "slowest_magnon_speed_km_per_s": 0.83, "mean_spins_with_what_they_induce_μB": {"Mn": 4.0}, "chief_couplings": [{"pair": "Mn–Mn", "distance_Å": 5.3, "neighbours": 2, "spins": "parallel", "J_meV": 0.11}, {"pair": "Mn–Mn", "distance_Å": 5.41, "neighbours": 2, "spins": "opposed", "J_meV": -0.54}, {"pair": "Mn–Mn", "distance_Å": 5.43, "neighbours": 2, "spins": "opposed", "J_meV": -0.28}, {"pair": "Mn–Mn", "distance_Å": 5.51, "neighbours": 2, "spins": "opposed", "J_meV": -0.85}, {"pair": "Mn–Mn", "distance_Å": 5.54, "neighbours": 2, "spins": "parallel", "J_meV": 2.13}, {"pair": "Mn–Mn", "distance_Å": 5.64, "neighbours": 2, "spins": "parallel", "J_meV": 0.88}, {"pair": "Mn–Mn", "distance_Å": 7.59, "neighbours": 2, "spins": "opposed", "J_meV": 0.13}, {"pair": "Mn–Mn", "distance_Å": 9.18, "neighbours": 2, "spins": "opposed", "J_meV": -0.1}, {"pair": "Mn–Mn", "distance_Å": 9.26, "neighbours": 2, "spins": "parallel", "J_meV": -0.07}, {"pair": "Mn–Mn", "distance_Å": 9.32, "neighbours": 2, "spins": "parallel", "J_meV": -0.08}]}, "structure": {"cell": {"a": 5.303, "b": 5.408, "c": 5.429, "alpha": 61.45, "beta": 89.96, "gamma": 61.94}, "sites": [["Tl", "1a", 0, 0, 0], ["Tl", "1a", 0.4863, 0.0083, 0.4965], ["Mn", "1a", 0.2609, 0.4733, 0.8061], ["Ga", "1a", 0.7596, 0.4702, 0.3046], ["O", "1a", 0.039, 0.34, 0.0819], ["O", "1a", 0.1236, 0.3382, 0.5933], ["O", "1a", 0.4094, 0.5588, 0.0663], ["O", "1a", 0.5097, 0.5646, 0.5725], ["O", "1a", 0.6406, 0.9304, 0.1038], ["O", "1a", 0.8892, 0.9979, 0.5725]], "relaxed_in": "r²SCAN", "starting_structure": "a calculated one from the Alexandria database"}, "ground_state": {"method": "r²SCAN", "program": "dft", "energy_above_hull_meV_per_atom": 98, "magnetic_order": "antiferromagnetic", "kind_of_order_is_decided_in_this_method": false}, "notes_on_the_results": {"notes": ["They are fitted to E = −Σ J e·e over pairs of unit vectors, so a positive J favours parallel spins. There are 14 couplings, out to 9.4 Å, which take in those of longer bonds. Of the couplings, 4 are too small to tell from none, and taken as none. The fit misses the energies by 0.08 meV per spin, where those energies span 8.7 meV per spin. With only 7 of the couplings it misses by 0.17, so the others may be standing in for something else, and the results are rough. In this method it is a metal, whose couplings can reach much further than these cells show, so the fit is rougher than an insulator's.", "All of one atom's couplings add up to: Mn +9.27 meV. In such a sum each counts as positive where it favours this order. In the model, parallel spins lie 3.3 meV per spin above this order, with the structure held.", "In the model this order is stable against every small turn, so no spiral, canting or other order lies lower.", "The magnons are from linear spin-wave theory without anisotropy. The higher magnons would be broadened by the electrons' spin flips.", "The remaining notes are on the crystal's structure and ground state.", "The magnetic order is undecided, since the lowest states are too close to rank with confidence.", "Without a U, the gap in r²SCAN of a compound with moments on an open d shell can be several times too narrow."]}, "run_times": {"this_property": ["r²SCAN single point, 38 runs (spin-polarised): from 13 s (20 atoms, 168 k-points) to 3.7 min (40 atoms, 100 k-points) on 16 vCPUs, summing to 53 min.", "UppASD, classical Heisenberg Monte Carlo temperature scan with the model's ground state and spin waves (2 spins and 20 couplings per cell, supercells of some thousands of spins): 27 s on 16 vCPUs (AMD EPYC).", "Together these used 14 vCPU-hours."]}}